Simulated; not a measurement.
{"formula": "TeSe2", "space_group": "C2/m", "property": "large polarons", "method": {"name": "r²SCAN+rVV10, by Fröhlich's model and Feynman's solution of it, from the band masses, the Born charges and the vibrations at Γ, with the response to a field in r²SCAN", "program": "dft", "known_error": "In our tests on six simple semiconductors and halides, the electrons' coupling lay within 20% of the value that follows from measurements in five (listed by Devreese, arXiv:cond-mat/0004497) and was half of it in CuCl (whose measured phonon we took from memory), and holes, edges of d or f bands and compounds of Pb, Bi or Po weren't tested."}, "notes": ["The values leave out spin–orbit coupling.", "The remaining notes are on the crystal's structure and ground state.", "Without spin–orbit coupling, a narrow gap in r²SCAN+rVV10 of a compound of Sb, Te, Hg or Tl can be too wide as well as too narrow."], "caution": "Some of these results are doubtful; see the notes after them.", "structure": {"cell": {"a": 10.18, "b": 3.925, "c": 5.105, "beta": 109.18}, "sites": [["Te", "2a", 0, 0, 0], ["Se", "4i", 0.4044, 0, 0.5841]], "relaxed_in": "r²SCAN+rVV10", "starting_structure": "a calculated one from the Alexandria database"}, "values": {"electron_frohlich_coupling": null, "electron_polaron_binding_meV": null, "electron_polaron_mass_m_e": null, "hole_frohlich_coupling": null, "hole_polaron_binding_meV": null, "hole_polaron_mass_m_e": null, "mean_longitudinal_polar_phonon_meV": null}, "ground_state": {"method": "r²SCAN+rVV10", "program": "dft", "energy_above_hull_meV_per_atom": 58, "magnetic_order": "none"}, "notes_on_the_results": {"notes": ["A vibration at Γ is imaginary, at 41i cm⁻¹, so the crystal would distort. That vibration's kinetic energy is 55% Te and 45% Se. The model can't be solved with that vibration. ε∞, which doesn't depend on the vibrations, is 12.30.", "The remaining notes are on the crystal's structure and ground state.", "The crystal lies 58 meV per atom above another structure of this formula, one from the Materials Project in space group C2, whose strongest bonds, judged by their lengths, form chains."]}, "run_times": {"this_property": ["r²SCAN+rVV10 finite-difference Γ-point phonons with their ground state (3 atoms, 240 k-points): 13 s on 16 vCPUs (Intel Xeon).", "r²SCAN DFPT permittivity and Born charges with their ground state (3 atoms, 240 k-points, 1,089-point k-mesh for the density and further k-points of its own for the field's response): 26 s on 16 vCPUs (Intel Xeon).", "r²SCAN+rVV10 single point with band energies, 10 runs (3 atoms, 240 k-points): from 8 s (bands at 1 k-point) to 18 s (bands at 393 k-points) on 4 vCPUs (Intel Xeon), summing to 1.8 min.", "Together these used 18 vCPU-minutes."]}}